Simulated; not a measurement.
{"material": "amorphous Al₂O₃", "defect": "Ge in place of Al", "method": "These results are calculated by density functional theory, in the hybrid HSE06 unless a key names another functional. The film is modelled by 6 periodic cells, with no surface, which were chosen from 8 for a low energy and a wide gap. First the learned potential PET-MAD-S 1.6 quenched them from the melt at about 60 K/ps, with springs to keep hot anions from pairing. r²SCAN then aged each by keeping whichever of over 100 local disturbances lowered it, and r²SCAN+rVV10 relaxed it to zero stress. Plain r²SCAN then relaxed its atoms once more. Each site is a random Al atom of a cell. The film only relaxes about the defect, and isn't melted or annealed with it, so an impurity that was there during growth may be bonded otherwise. Our plane-wave PAW DFT code relaxed each charge at fixed volume and spin, first in r²SCAN (500 eV) from distorted starts and from the neighbouring charges' structures, and then in HSE06 (450 eV) from the best of those, at the k-point (¼, ¼, ¼), with Γ too for the band edges. Spin–orbit coupling and zero-point motion are left out. Charged cells have Kumagai and Oba's correction, and vertical levels that of Gake et al., both in our own code, with the film's dielectric constants from perturbation theory in r²SCAN, at Γ in one to three of its cells.", "known_error": "In our tests, mostly on vacancies, H and main-group guests in oxides and nitrides, a site's thermodynamic level in HSE06 moved by 0.05 eV in VASP at the same structures (root mean square), by 0.2 in a cell four times as large, and by 0.2 with 60% more starts, which moved a mean of six sites by 0.1. Most hardly moved, and a few by 1 eV or more. Those starts moved HSE06's vertical levels by 0.4 eV, and formation energies in both HSE06 and r²SCAN by 0.2, apart from two sites in Si₃N₄. Where we compared them, HSE06's gaps of such cells lay from about 1.5 eV under measured ones (SiO₂ and AlN) to about 1 over (Nb₂O₅), so whether a level near an edge is in a real film's gap isn't settled.", "check_against_measurements": "In HSE06, eleven vertical levels in amorphous oxides were 0.9 eV from measured absorption, photoemission and detrapping energies (root mean square), which misses our bar of 0.6, though an absorption also has the attraction that these leave out. The error in a change was 1.2 eV, against 2.1 for predicting none. HSE06's thermodynamic levels in two silicate glasses failed against redox potentials in melts: under 80% of pairs were in order, and changes were worse than predicting none. A melt compensates each charge and these cells don't, and the errors follow the defect's charge, by about 1 eV for each unit.", "definitions": "A level is the Fermi level at which two relaxed charges are equal in energy, whatever barrier lies between them. A vertical level keeps the atoms of its first charge, and has no attraction between electron and hole. Each method's edges are its own highest filled and lowest empty levels of the same cell with nothing added. They can be tail states, and they and the film's own traps can lie on the miscoordinated atoms that a fast quench leaves. U is the level at which a charge gains an electron less that at which it loses one. It is given only at sites where every carrier is on or beside the defect, and the spin on the Ge changes in both steps with no bond between anions made or broken, so its mean needn't be the difference of the mean levels. A carrier counts as spread if under about half of it lies in a sphere of 15 atoms' volume. So small a cell can't hold a shallow, hydrogen-like state. A state with no unpaired electron is spin-restricted. Each method has its own state of each charge, which is the lowest that it found, except that one with a spread carrier has to be 0.7 eV lower to count, and one with a carrier trapped elsewhere 0.5 eV. Charges that weren't tried can be lower, as the film itself can trap further carriers. A bond is any contact within 0.45 Å of the covalent radii's sum that no third atom bridges at over 80°. Formation energies have the Fermi level at the method's own valence edge, and exchange atoms with Ge and fcc Al. They leave out what the glass itself gained, where undoing the defect shows a gain. If the Ge held all the change, its formal valence would be the charge plus 3. An atom's spin or share is that in its Voronoi cell.", "charges_tried": ["+1", "0", "−1"], "site": "2 of 6", "place_angstrom": [5.13, 1.25, 6.06], "bonds_of_the_Al_that_was_there_in_r2scan": "O at 1.78, O at 1.81, O at 1.82, O at 1.85, O at 1.95 Å", "the_host_cells_atoms_by_number_of_bonds_in_r2scan": {"Al": {"4": 15, "5": 23, "6": 6}, "O": {"3": 53, "4": 13}}, "structure_before_relaxing_made_from_the_r2scan_host": {"lattice_angstrom": [[10.613, 0.201, -0.081], [0.205, 10.437, 0.081], [-0.082, 0.079, 10.507]], "positions_angstrom": {"Al1": [0.09, 1.56, 0.84], "Al2": [10.36, 4.73, 2.03], "Al3": [6.08, 9.12, 5.41], "Al4": [9.08, 7.19, 0.72], "Al5": [10.92, 10.19, 6.19], "Al6": [1.1, 4.56, 4.69], "Al7": [6.62, 8.23, 0.24], "Al8": [9.06, 8.56, 5.36], "Al9": [1.17, 6.33, 0.69], "Al10": [4.14, 3.89, 6.07], "Al11": [7.08, 5.2, 1.77], "Al12": [8.58, 2.74, 2.85], "Al13": [2.58, 0.48, 10.49], "Al14": [9.51, 4.34, 10.03], "Al15": [2.22, 7.5, 3.26], "Al16": [2.23, 0.08, 2.8], "Al17": [2.49, 2.92, 2.47], "Al18": [7.21, 7.86, 8.08], "Al19": [0.53, 5.56, 7.91], "Al20": [8.42, 10.6, 7.16], "Al21": [1.73, 3.21, 9.79], "Al22": [7.7, 0.56, 4.2], "Al23": [4.94, 3.39, 0.65], "Al24": [4.23, 6.46, 1.15], "Al25": [4.42, 6.78, 4.52], "Al26": [8.57, 10.39, 1.24], "Al27": [3.4, 0.84, 7.99], "Al28": [3.11, 9.39, 5.75], "Al29": [7.22, 7.48, 3.51], "Al30": [3.38, 5.25, 9.05], "Al31": [4.31, 8.61, 8.99], "Al32": [5.32, 0.55, 1.58], "Al33": [9.28, 2.84, 5.79], "Al34": [1.35, 7.0, 5.89], "Al35": [0.6, 8.96, 0.97], "Al36": [8.89, 1.88, 8.99], "Al37": [0.77, 8.59, 8.83], "Al38": [8.07, 4.79, 7.88], "Al39": [5.87, 0.5, 9.29], "Al40": [1.98, 2.05, 5.36], "Al41": [5.67, 2.74, 3.42], "Al42": [5.21, 6.2, 7.2], "Al43": [8.29, 5.3, 4.63], "O44": [8.32, 8.74, 7.01], "O45": [2.55, 9.13, 3.89], "O46": [5.61, 7.96, 4.1], "O47": [4.9, 7.86, 0.37], "O48": [7.68, 9.16, 4.2], "O49": [2.32, 1.61, 3.64], "O50": [1.3, 4.11, 2.92], "O51": [4.42, 4.56, 7.69], "O52": [2.65, 3.84, 5.13], "O53": [8.09, 3.51, 9.12], "O54": [4.93, 5.49, 5.53], "O55": [3.56, 0.18, 1.6], "O56": [6.92, 5.65, 3.52], "O57": [7.93, 7.68, 9.81], "O58": [6.89, 6.04, 7.9], "O59": [4.64, 10.19, 5.4], "O60": [0.76, 0.08, 1.77], "O61": [8.58, 7.0, 4.72], "O62": [9.1, 1.82, 7.19], "O63": [3.36, 1.94, 6.51], "O64": [9.35, 4.43, 3.54], "O65": [6.83, 9.94, 0.89], "O66": [7.57, 0.63, 8.7], "O67": [8.4, 4.39, 6.17], "O68": [5.33, 2.82, 5.15], "O69": [6.1, 9.01, 8.99], "O70": [10.71, 7.76, 10.08], "O71": [4.14, 6.87, 8.51], "O72": [3.13, 7.54, 5.64], "O73": [3.75, 6.57, 2.88], "O74": [10.49, 2.8, 9.6], "O75": [10.85, 8.54, 5.49], "O76": [1.85, 2.16, 0.93], "O77": [9.48, 8.92, 1.32], "O78": [8.15, 2.31, 4.53], "O79": [1.4, 6.33, 4.22], "O80": [1.78, 4.55, 8.55], "O81": [2.77, 6.14, 10.64], "O82": [0.5, 5.4, 6.19], "O83": [0.35, 2.83, 5.37], "O84": [1.73, 7.82, 1.67], "O85": [5.88, 7.9, 6.69], "O86": [1.59, 0.27, 5.76], "O87": [7.36, 7.29, 1.71], "O88": [10.36, 6.49, 1.81], "O89": [0.6, 4.6, 0.35], "O90": [8.48, 0.91, 2.59], "O91": [5.16, 1.19, 7.84], "O92": [9.6, 5.42, 8.55], "O93": [9.32, 0.88, 0.03], "O94": [9.36, 10.47, 5.44], "O95": [4.26, 3.12, 2.33], "O96": [1.21, 7.22, 7.77], "O97": [6.96, 3.41, 2.33], "O98": [9.81, 3.02, 1.61], "O99": [6.74, 0.37, 5.86], "O100": [2.28, 1.61, 9.1], "O101": [5.49, 5.13, 0.93], "O102": [5.94, 1.0, 3.18], "O103": [5.6, 1.76, 0.26], "O104": [8.56, 5.19, 0.74], "O105": [3.3, 9.5, 7.62], "O106": [3.5, 3.78, 10.14], "O107": [4.25, 10.33, 9.73], "O108": [1.6, 9.6, 10.1], "O109": [10.49, 9.99, 7.86], "Ge110": [5.13, 1.25, 6.06]}}, "gap_in_hse06_ev": 5.55, "gap_in_r2scan_ev": 4.45, "levels": [{"charges": "+1/0", "above_valence_edge_in_hse06_ev": 4.61, "below_conduction_edge_in_hse06_ev": 0.94, "above_valence_edge_in_r2scan_ev": 3.66}, {"charges": "0/−1", "above_valence_edge_in_hse06_ev": 2.51, "below_conduction_edge_in_hse06_ev": 3.04, "above_valence_edge_in_r2scan_ev": 1.63}, {"charges": "+1/−1", "above_valence_edge_in_hse06_ev": 3.56, "below_conduction_edge_in_hse06_ev": 1.99, "above_valence_edge_in_r2scan_ev": 2.65}], "vertical_levels": [{"from_charge": "0", "to_charge": "+1", "above_valence_edge_in_hse06_ev": 2.33, "below_conduction_edge_in_hse06_ev": 3.22}, {"from_charge": "0", "to_charge": "−1", "above_valence_edge_in_hse06_ev": 5.72, "below_conduction_edge_in_hse06_ev": -0.17, "notes_on_hse06": ["Here it lies within the conduction band."]}, {"from_charge": "−1", "to_charge": "0", "above_valence_edge_in_hse06_ev": 0.71, "below_conduction_edge_in_hse06_ev": 4.84}], "u_by_charge_in_hse06_ev": {"0": -2.1}, "states_in_hse06": [{"charge": "+1", "unpaired_electrons": 0, "lowest_of_the_charges_tried_at_fermi_levels": "below 3.56 eV", "formation_energy_in_r2scan_ev": 2.63, "correction_included_in_hse06_ev": 0.32, "bonds_of_the_added_Ge": "O at 1.78, O at 1.81, O at 1.82, O at 1.83, O at 1.91 Å", "unpaired_electrons_tried_in_either_method": [0], "starts": {"HSE06": 1, "r²SCAN": 8}, "largest_force_ev_per_angstrom": 0.039}, {"charge": "0", "unpaired_electrons": 1, "carriers": "on or beside the defect", "formation_energy_in_r2scan_ev": 6.3, "bonds_of_the_added_Ge": "O at 1.83, O at 1.91, O at 1.96, O at 2.02, O at 2.13 Å", "atoms_with_most_spin": [{"atom": "Ge110", "spin": 0.41}, {"atom": "O68", "spin": 0.21, "from_the_added_atom_angstrom": 2.1, "bonds": "Al at 1.71, Al at 1.78, Ge at 2.13 Å"}, {"atom": "O99", "spin": 0.11, "from_the_added_atom_angstrom": 2.0, "bonds": "Al at 1.89, Al at 1.93, Al at 1.95, Ge at 1.96 Å"}], "other_minima": [{"uncorrected_energy_over_this_in_hse06_ev": 0.28, "unpaired_electrons": 1}], "unpaired_electrons_tried_in_either_method": [1], "starts": {"HSE06": 2, "r²SCAN": 11}, "largest_force_ev_per_angstrom": 0.009, "relaxed_positions_of_atoms_that_moved_over_0.15_angstrom": {"Al10": [4.15, 4.03, 6.0], "Al20": [8.54, 10.53, 7.21], "O68": [5.28, 3.13, 4.96], "O99": [6.84, 0.23, 5.91]}}, {"charge": "−1", "unpaired_electrons": 0, "carriers": "on or beside the defect", "lowest_of_the_charges_tried_at_fermi_levels": "above 3.56 eV", "formation_energy_in_r2scan_ev": 7.93, "correction_included_in_hse06_ev": 0.04, "bonds_of_the_added_Ge": "O at 1.86, O at 1.97, O at 1.98 Å", "unpaired_electrons_tried_in_either_method": [0, 2], "starts": {"HSE06": 1, "r²SCAN": 29}, "largest_force_ev_per_angstrom": 0.024, "relaxed_positions_of_atoms_that_moved_over_0.15_angstrom": {"Al3": [5.95, 9.26, 5.45], "Al10": [3.99, 3.85, 6.09], "Al13": [2.7, 0.21, 10.33], "Al20": [8.54, 10.52, 7.2], "Al27": [3.39, 0.96, 7.79], "Al28": [3.07, 9.48, 5.56], "Al31": [4.51, 8.68, 8.37], "O45": [2.41, 9.18, 3.79], "O46": [5.65, 7.89, 4.26], "O47": [5.05, 7.85, 0.77], "O52": [2.68, 3.87, 4.9], "O59": [4.56, 10.19, 5.15], "O60": [0.82, 0.1, 1.61], "O63": [3.08, 2.25, 6.64], "O76": [1.81, 2.34, 0.97], "O85": [5.65, 8.09, 6.88], "O87": [7.49, 7.33, 1.78], "O105": [3.28, 9.63, 7.41], "O107": [4.33, 10.15, 9.57], "Ge110": [6.29, 2.15, 6.71]}}]}